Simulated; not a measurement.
{"formula": "V5Ru6In", "space_group": "Immm", "property": "plasma frequency and Fermi velocity", "method": {"name": "r²SCAN", "program": "The DFT code and BoltzTraP2 26.3.1", "known_error": "In our tests on 28 metals, its plasma frequencies missed the measured ones by 13% in the median and were mostly too high, most of all in the magnets Fe and FeSn, at 1.7 and 2.6 times the measured."}, "notes": ["BoltzTraP2 interpolated the bands from 4232 irreducible k-points. The sums over the Fermi surface are at 300 K, without spin–orbit coupling. The plasma frequency is Drude's, unscreened. All electrons are taken to have one mean free path λ, which isn't calculated. Correlations that make electrons heavier are left out.", "These are the figures of the magnetic order that is given, and can change much with that order.", "The remaining notes are on the crystal's structure and ground state.", "r²SCAN can give a metal moments that are too large, or that the real one lacks, and can choose the wrong order."], "values": {"plasma_frequency_eV": 3.04, "rms_fermi_velocity_1e5_m_per_s": 2.41, "resistivity_times_mean_free_path_1e-16_ohm_m2": 14.2, "lowest_plasma_frequency_eV": 2.57, "highest_plasma_frequency_eV": 3.4, "resistivity_times_mean_free_path_along_best_axis_1e-16_ohm_m2": 11.2, "resistivity_times_mean_free_path_along_worst_axis_1e-16_ohm_m2": 19.7, "spin_polarisation_of_current_percent": 42}, "structure": {"cell": {"a": 4.266, "b": 6.112, "c": 12.827}, "sites": [["V", "2a", 0, 0, 0], ["V", "4i", 0, 0, 0.3342], ["V", "4j", 0.5, 0, 0.1691], ["Ru", "4h", 0, 0.2669, 0.5], ["Ru", "8l", 0, 0.2399, 0.1712], ["In", "2d", 0.5, 0, 0.5]], "relaxed_in": "r²SCAN", "starting_structure": "a calculated one from the Alexandria database"}, "ground_state": {"method": "r²SCAN", "program": "dft", "energy_above_hull_meV_per_atom": 44, "magnetic_order": "ferromagnetic"}, "notes_on_the_results": {"notes": ["The plasma frequency is 3.40 eV along a, 3.08 along b and 2.57 along c, with a root mean square of 3.04.", "The resistivity times λ is 11.2 × 10⁻¹⁶ Ω m² along a, 14.0 along b and 19.7 along c, with a harmonic mean of 14.2.", "The mean plasma frequency is 2.56 eV for the majority spin and 1.64 eV for the minority spin, which add in squares. In these sums the two spins have 0.73 and 0.11 states per eV and atom, with root-mean-square velocities of 2.18 and 3.57 × 10⁵ m/s. With one relaxation time, the current's spin polarisation is 42%, in favour of the majority spin."]}, "run_times": {"this_property": ["r²SCAN single point with band energies, 22 runs (12 atoms, 512 k-points, spin-polarised): from 42 s (bands at 93 k-points) to 1.8 min (bands at 320 k-points) on 16 vCPUs (Intel Xeon), summing to 27 min.", "BoltzTraP2, band interpolation and Boltzmann transport, 4 runs (12 atoms): from 6 s (19 bands, 93 irreducible k-points) to 21 s (20 bands, 1,455 irreducible k-points) on 4 vCPUs (AMD EPYC), summing to 45 s.", "BoltzTraP2, band interpolation and Boltzmann transport (12 atoms, 20 bands, 4,232 irreducible k-points): 63 s on 32 vCPUs (Intel Xeon).", "Together these used 7.8 vCPU-hours."]}}